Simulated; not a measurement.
{"formula": "TaNiB", "space_group": "P2_1/m", "property": "optical response and colour of a metal", "method": {"name": "r²SCAN", "program": "dft", "known_error": "In our tests on 21 metals, its reflectance near 633 nm missed the measured one by 4 percentage points in the median, but by 19 to 28 in copper, TiN and AuAl₂, and in an earlier test by 38 in VN."}, "notes": ["The spectrum is that of independent particles, without local fields or spin–orbit coupling. The free electrons' damping isn't calculated, but taken as 0.1 eV. The transitions between bands are smeared by 0.1 eV, and their lifetimes, which would smooth peaks and dips, are left out.", "A reflectance is a flat surface's at normal incidence, and the colour is that of its mirror reflection in daylight. They and ε are means over polarisations. The film is free-standing and has that mean ε, and the sunlight is AM1.5G. The sphere is far smaller than the wavelength, and a value for a range is a mean over photon energy.", "The lowest plasmon is taken as the first energy at which ε₁ rises through zero with an ε₂ under 2, or under 5 if that zero is sharp. The strongest peak of energy loss can lie far higher. Over 8 eV ε₁ often grazes zero, so the plasmon can be many eV wide, and another zero could have counted. Its energy hasn't been tested against measurement."], "caution": "The crystal's structure or ground state is in some doubt; see the notes after the results.", "structure": {"cell": {"a": 5.836, "b": 3.335, "c": 10.041, "beta": 90.36}, "sites": [["Ta", "2e", 0.0303, 0.25, 0.2109], ["Ta", "2e", 0.5321, 0.25, 0.1206], ["Ta", "2e", 0.6541, 0.25, 0.4205], ["Ni", "2e", 0.002, 0.25, 0.5887], ["Ni", "2e", 0.1429, 0.25, 0.9625], ["Ni", "2e", 0.6359, 0.25, 0.7022], ["B", "2e", 0.2402, 0.25, 0.4177], ["B", "2e", 0.2648, 0.25, 0.7497], ["B", "2e", 0.7587, 0.25, 0.9161]], "relaxed_in": "r²SCAN", "starting_structure": "a calculated one from the Alexandria database"}, "values": {"unscreened_plasma_energy_of_free_electrons_eV": 2.01, "least_unscreened_plasma_energy_over_polarisations_eV": 1.49, "polarisation_of_plasmon_and_onset": "in the direction in which the crystal conducts best", "lowest_plasmon_eV": 22.05, "interband_onset_eV": null, "reflectance_percent": {"450 nm": 51, "550 nm": 53, "633 nm": 54, "650 nm": 54}, "permittivity_at_633_nm": {"ε1": 10, "ε2": 27}, "interband_ε2": {"0.5 eV": 39, "0.75 eV": 28, "1 eV": 27, "1.25 eV": 26, "1.5 eV": 29, "2 eV": 26, "3 eV": 19, "5 eV": 10}, "colour_CIELAB": {"L*": 78, "a*": 0, "b*": 2, "C*": 2}, "sunlight_absorbed_by_an_opaque_piece_percent": 46, "daylight_through_a_10_nm_film_percent": 18, "width_of_hyperbolic_range_eV": 0.0, "absorption_of_a_small_sphere_in_water_um2_per_um3": {"400 to 700 nm": 10, "700 to 1350 nm": 3.4}, "mean_interband_ε2_from_800_to_2500_nm": 29}, "ground_state": {"method": "r²SCAN", "program": "dft", "energy_above_hull_meV_per_atom": 20, "magnetic_order": "none"}, "notes_on_the_results": {"notes": ["The free electrons' plasma energy is 2.01 eV (2.7 along b, 1.7 at 39° from a and 1.5 at 39° from c). The plasmon is given for light polarised in the direction in which the crystal conducts best. That polarisation's ε₁ first rises through zero at 0.65 eV, but with an ε₂ of 32 that is too damped to count as a plasmon. The lowest zero that is sharp, or has little loss, is the plasmon at 22.05 eV.", "For light polarised in the direction in which the crystal conducts best, the ε₂ of the transitions between bands is already over 1 at 0.3 eV, the lowest energy that is looked at, so no onset is given. A clear window, in which it stays under 1 just above the plasmon, is looked for only where the plasmon lies under 5 eV.", "At 633 nm, depending on the polarisation, the reflectance runs from 51 to 56%, a contrast of 5 points.", "The absorption of a small sphere of it in water has no strong, clear peak between 0.5 and 5 eV, but rises to 46 μm² per μm³ by 5 eV. The sphere's plasmon needs ε₁ near −3.5 and a small ε₂.", "From 3.82 eV to 5.60 eV, ε₁ is negative for one polarisation and positive for another, and that is the widest of several such stretches. But to count as hyperbolic it has to be larger in size than ε₂ in both, and no such range is 0.05 eV wide. Within that stretch it comes nearest at 4.72 eV, where ε is −1.5 + 11i at 24° from c and 1.2 + 11i along b.", "The remaining notes are on the crystal's structure and ground state.", "The crystal lies 20 meV per atom above another structure of this formula, one from our own calculations in space group Pnma."]}, "run_times": {"this_property": ["r²SCAN single point with independent-particle optics (18 atoms, 324 k-points, 162-point k-mesh for the optics, 229 bands, k·p interpolation between the k-points): 1.9 min on 16 vCPUs (Intel Xeon)."]}}